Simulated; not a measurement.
{"formula": "Ti3IrSe6", "space_group": "R-3", "property": "plasma frequency and Fermi velocity", "method": {"name": "r²SCAN", "program": "The DFT code and BoltzTraP2 26.3.1", "known_error": "In our tests on 28 metals, its plasma frequencies missed the measured ones by 13% in the median and were mostly too high, most of all in the magnets Fe and FeSn, at 1.7 and 2.6 times the measured."}, "notes": ["BoltzTraP2 interpolated the bands from 568 irreducible k-points. The sums over the Fermi surface are at 300 K, without spin–orbit coupling. The plasma frequency is Drude's, unscreened. All electrons are taken to have one mean free path λ, which isn't calculated. Correlations that make electrons heavier are left out."], "values": {"plasma_frequency_eV": 2.39, "rms_fermi_velocity_1e5_m_per_s": 2.72, "resistivity_times_mean_free_path_1e-16_ohm_m2": 24.8, "lowest_plasma_frequency_eV": 2.07, "highest_plasma_frequency_eV": 2.53, "resistivity_times_mean_free_path_along_best_axis_1e-16_ohm_m2": 21.9, "resistivity_times_mean_free_path_along_worst_axis_1e-16_ohm_m2": 33.6}, "structure": {"cell": {"a": 6.175, "c": 17.912}, "sites": [["Ti", "3a", 0, 0, 0], ["Ti", "6c", 0, 0, 0.3323], ["Ir", "3b", 0, 0, 0.5], ["Se", "18f", 0.0016, 0.3365, 0.5807]], "relaxed_in": "r²SCAN", "starting_structure": "a calculated one from the Open Quantum Materials Database"}, "ground_state": {"method": "r²SCAN", "program": "dft", "energy_above_hull_meV_per_atom": 96, "magnetic_order": "none"}, "notes_on_the_results": {"notes": ["The plasma frequency is 2.53 eV in the ab plane and 2.07 along c, with a root mean square of 2.39. On their own k-mesh, these sums have 0.58 states per eV and atom at the Fermi level.", "The resistivity times λ is 21.9 × 10⁻¹⁶ Ω m² in the ab plane and 33.6 along c, with a harmonic mean of 24.8."]}, "run_times": {"this_property": ["r²SCAN single point with band energies, 5 runs (10 atoms, 245 k-points): from 8 s (bands at 74 k-points) to 29 s (bands at 320 k-points) on 16 vCPUs, summing to 94 s.", "BoltzTraP2, band interpolation and Boltzmann transport, 3 runs (10 atoms, 4 bands): from 3 s (74 irreducible k-points) to 3 s (568 irreducible k-points) on 4 vCPUs (Intel Xeon), summing to 9 s.", "Together these used 26 vCPU-minutes."]}}